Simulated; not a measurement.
{"formula": "Cs2Co2PdSe4", "space_group": "Fmmm", "property": "relaxed structure and formation energy", "method": {"name": "r²SCAN+rVV10", "program": "dft"}, "notes": ["A learned potential took the relaxation's first steps, and DFT finished it. No distortion of lower symmetry was looked for, except any that an order of spins or orbitals brings, so the crystal may be unstable against one.", "The hull is built from a list of measured and predicted phases of these elements, in the same method. Most of those were relaxed by a learned potential and then loosely by DFT, which in a few left the potential's cell as it was.", "In our tests the cohesive energies of 22 transition metals missed by 0.4 eV per atom on average, and a compound carries its elements' errors in proportion.", "Our list of phases has no other structure of this formula, so none was compared.", "r²SCAN's large moments can open a gap in a chalcogenide or pnictide of Fe, Co or Ni that is really a metal, as FeSe is, though a real gap may also be over twice as wide.", "r²SCAN+rVV10 can choose the wrong magnetic order, or give one to a crystal that really has none."], "caution": "Some of these results are doubtful; see the notes after them.", "structure": {"cell": {"a": 6.191, "b": 10.795, "c": 14.457}, "sites": [["Cs", "8i", 0, 0, 0.3386], ["Co", "8e", 0.25, 0.25, 0], ["Pd", "4a", 0, 0, 0], ["Se", "16m", 0, 0.1755, 0.1097]], "relaxed_in": "r²SCAN+rVV10", "before_relaxation": {"source": "a calculated one, made by putting other elements into a structure from the Materials Project or the Crystallography Open Database and relaxing it with the learned potential PET-OMat", "space_group": "Fmmm", "cell": {"a": 6.099, "b": 11.018, "c": 15.632}, "sites": [["Cs", "8i", 0, 0, 0.3448], ["Co", "8e", 0.25, 0.25, 0], ["Pd", "4a", 0, 0, 0], ["Se", "16m", 0, 0.1739, 0.1014]]}}, "values": {"formation_energy_eV_per_atom": -0.723, "energy_above_hull_meV_per_atom": 59, "cohesive_energy_eV_per_atom": 3.7, "band_gap_eV": 0.79, "gap_is_direct": false, "least_direct_gap_eV": 0.82, "density_g_per_cm3": 5.54, "volume_Å3_per_atom": 26.84, "magnetic_order": "antiferromagnetic", "kind_of_order_is_decided_in_this_method": true, "net_moment_μB_per_formula_unit": 0.0, "dimensions_of_bonding": 3, "is_polar": false, "nearest_neighbours_Å": {"Co–Se": 2.36, "Pd–Se": 2.47, "Cs–Se": 3.58}, "neighbours": {"Cs": "8 Se (2 at 3.58, 4 at 3.71 and 2 at 3.81 Å)", "Co": "4 Se at 2.36 Å, 2 Co at 3.10 Å and 2 Pd at 3.11 Å [CoSe₄ square, angles 85 to 95°]", "Pd": "4 Se at 2.47 Å and 4 Co at 3.11 Å [PdSe₄ square, angles 80 to 100°]", "Se": "2 Co at 2.36 Å, 1 Pd at 2.47 Å and 4 Cs (1 at 3.58, 2 at 3.71 and 1 at 3.81 Å)"}, "shortest_distances_of_other_pairs_Å": {"Cs–Pd": 3.88, "Cs–Co": 3.89}, "lowest_mixture_of_other_formulas": [{"formula": "Cs2Co3Se4", "space_group": "Ibam", "share_of_atoms": 0.667, "formation_energy_eV_per_atom": -0.745, "structure_is_by_analogy": true}, {"formula": "Cs2Pd3Se4", "space_group": "Fmmm", "share_of_atoms": 0.333, "formation_energy_eV_per_atom": -0.857, "structure_is_from": "the Materials Project"}], "energy_above_that_mixture_meV_per_atom": 59}, "notes_on_the_results": {"notes": ["Through its 4 Se, Co shares edges with 2 Co and 2 Pd. Through its 4 Se, Pd shares edges with 4 Co. That count leaves out Cs.", "The formation energy is relative to bcc Cs, ferromagnetic fcc Co (lower in r²SCAN+rVV10 than its usual form), fcc Pd (ferromagnetic in r²SCAN+rVV10, unlike the real metal; the moments lower that metal by about 10 meV per Pd atom) and trigonal Se.", "Against the structure on which the magnetic orders were first compared, the lowest one's relaxation strains the crystal by up to 1.8%.", "The band gap is indirect, from the zone-boundary point k = (0, 1, 1) to a point near k = (0.39, 0.45, 1). The least direct gap lies at a point near k = (0.4, 0.45, 1). Here k is in the reciprocal axes of the conventional cell."], "on_the_method": {"known_error": "On compounds with a large volume per atom in our tests, it missed measured formation enthalpies by 0.06 eV per atom and volumes by 1.7% on average. Its competing phases and elements may have used any of our builds. Put on one zero, their energies agreed within 0.13 meV per atom in nine of ten, but about one magnetic run in fifty ended in another state."}}, "run_times": {"relaxation_and_ground_state": ["r²SCAN+rVV10 single point, 5 runs (9 atoms): from 28 s (96 k-points, light settings) to 50 s (96 k-points, spin-polarised, light settings) on 4 vCPUs (Intel Xeon), summing to 3.4 min.", "r²SCAN+rVV10 single point, 22 runs (spin-polarised): from 13 s to 4.9 min (both of those: 18 atoms, 96 k-points, light settings) on 16 vCPUs, summing to 16 min.", "r²SCAN+rVV10 relaxation, 4 runs (9 atoms, spin-polarised): from 15 s (96 k-points, 2 steps) to 34 s (160 k-points, 7 steps) on 16 vCPUs (Intel Xeon), summing to 97 s.", "r²SCAN+rVV10 single point with band energies, 2 runs (9 atoms, 160 k-points, spin-polarised): 26 s (bands at 32 k-points) and 34 s (bands at 160 k-points) on 16 vCPUs (Intel Xeon).", "Together these used 5.2 vCPU-hours."]}}